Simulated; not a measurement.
{"formula": "Al2AsP", "space_group": "P-4m2", "property": "point defect", "of": {"defect": "Mg on Al's site"}, "method": {"name": "r²SCAN supercell at one k-point, searched from several starting structures in PBEsol, corrected for its size, and set against HSE06's band edges", "program": "VASP 6.6.1, with our DFT code for the band edges and the permittivity, and pydefect 0.10.1 for the correction", "known_error": "Twenty-four acceptors' levels were 0.26 eV from measured ones on average, and mostly too deep, and localised holes were up to 0.8 eV too deep; formation energies were 0.5 eV off for Schottky and Frenkel pairs, nearly all in halides, and a like calculation of neutral oxygen vacancies was 0.8 eV off."}, "notes": ["Charges from +1 to −1 were calculated, in a supercell of 48 atoms whose images lie 10.4 Å apart. There, at one mean-value k-point, away from Γ, VASP relaxed nine defect structures with PBEsol, and then, with r²SCAN, the best at each charge that the defect held. A relaxation stops, often at its first step in the second functional, once it is predicted to gain under 4 meV more in the first or 8 meV in the second, and that gain is counted. One that runs out of steps may have up to 50 meV left. The size correction (after Kumagai and Oba) uses a static permittivity of 9.8 to 9.9 by axis.", "Only the nearest neighbours are listed, so longer bonds may be left out.", "The remaining notes are on the crystal's structure and ground state.", "The gap in r²SCAN is typically 20 to 30% too narrow, by our tests."], "caution": "Some of these results are doubtful; see the notes after them.", "values": {"host_band_gap_eV": 1.92, "stable_charges": [0, -1], "further_charges_may_be_stable": true, "transition_levels": [{"charges": "0/-1", "above_valence_band_eV": 0.5, "below_conduction_band_eV": 1.42, "kind": "hole localised at the defect"}], "formation_energy_with_fermi_level_at_valence_band_top_eV": {"0": 1.23, "-1": 1.73}, "formation_energy_with_fermi_level_in_mid_gap_eV": 0.77, "growth_for_these_energies": {"favours_the_defect": "most", "chemical_potentials_from_elements_at_0_K_eV": {"Mg": -1.28, "Al": -1.19}, "in_equilibrium_with": ["the phases into which the crystal would decompose, in its place", "solid AlAs from the Materials Project", "solid Mg₃As₂ from the Materials Project", "solid MgAs₄ from the Materials Project"]}, "unpaired_electrons": {"0": 1, "-1": 0}}, "structure": {"cell": {"a": 3.943, "c": 5.578}, "sites": [["Al", "2g", 0, 0.5, 0.2581], ["As", "1a", 0, 0, 0], ["P", "1c", 0.5, 0.5, 0.5]], "relaxed_in": "r²SCAN", "starting_structure": "a calculated one, made by putting other elements into a structure from the Materials Project or the Crystallography Open Database and relaxing it with the learned potential PET-OMat"}, "ground_state": {"method": "r²SCAN", "program": "our DFT code", "energy_above_hull_meV_per_atom": 7, "magnetic_order": "none"}, "notes_on_the_results": {"notes": ["Aligned by the mean electrostatic potential, HSE06's valence-band top lies 0.28 eV below r²SCAN's, and its conduction-band bottom 0.05 eV above r²SCAN's, whose gap is 1.59 eV with the supercell's settings. Unless it is said below, a deep level stays put while those edges move, so its depth changes by that edge's shift.", "At the level (0/−1) the hole is localised on and around one As (one with 3 Al and 1 Mg neighbours). Its energy is taken from the orbital that it empties, in the distorted cell with that orbital filled, since r²SCAN would spread it out, and moves with the valence-band top from r²SCAN to HSE06. In our tests holes that spread this far over their neighbours came out 0.2 to 0.3 eV too deep in a cell of the usual size. It isn't known whether the defect can turn positive, since no starting structure put a second hole into the first one's distortion.", "At a charge of −1, it has 2 P at 2.50 Å and 2 As at 2.54 Å, where Al had 2 P at 2.39 Å and 2 As at 2.44 Å. At a charge of 0 the defect has the localised hole. 30% of its orbital is on one As, with 46% in all on three more As, up to 6.7 Å away. The first As's 3 bonds to Al, of 2.41 Å, lengthen by between 0.02 and 0.06 Å, and its bond to Mg, of 2.54 Å, lengthens by 0.10 Å.", "These energies put the crystal 7 meV per atom above its competing phases of other formulas, which is within the functional's error, so it is taken as level with them, which narrows the chemical potentials' range or fixes them.", "The following capture's numbers are only for information, and aren't settled, since the carrier is loosely trapped, and in GaN such a one's emission came out 0.8 eV too low. At a charge of 0 the defect can capture an electron from the conduction-band bottom, which frees 1.42 eV. The atoms then move, by 1.2 amu^½ Å in mass-weighted distance, and give 0.22 eV to phonons, so the emission peaks at 1.20 eV. Of that relaxation, 0.05 eV is the correction for the cell's size, mostly for the ions' polarisation beyond it. The motion and its forces are only those within the cell. By the forces that set off that motion, the phonons' mean energy is 40 meV, and so the Huang–Rhys factor is 5.4. That makes the band 0.22 eV wide at half its height in the cold, and 0.27 eV at 300 K. The two states' parabolas cross 1.6 eV up, which is the classical barrier to capture without light. Any error in HSE06's gap passes into these energies.", "With the Fermi level at the valence-band top, the formation energy is 2.89 eV at a charge of +1. By these runs that charge is never stable, and in a larger cell the defect may not keep it.", "With the Fermi level less than 0.19 eV below the conduction-band bottom its energy is below zero, so it would form until it had pushed the Fermi level back.", "Another form of this crystal is 3 meV per atom lower, so this one may be unstable to a distortion that this supercell can't hold."]}, "run_times": {"this_property": ["Our DFT code, r²SCAN single point (4 atoms, 96 k-points): 5 s on 4 vCPUs (AMD EPYC).", "Our DFT code, HSE06 single point (4 atoms, 108 k-points): 10 s on 16 vCPUs (AMD EPYC).", "Our DFT code, r²SCAN single point with band energies (4 atoms, 216 k-points, bands at 4 k-points): 6 s on 4 vCPUs (AMD EPYC).", "Our DFT code, r²SCAN DFPT Γ-point phonons, permittivity and Born charges with their ground state (4 atoms, 245 k-points, 700-point k-mesh for the density and further k-points of its own for the field's response): 57 s on 4 vCPUs (AMD EPYC).", "pydefect, finite-size charge corrections, 12 runs: 2 to 3 s each on 4 vCPUs, summing to 29 s.", "Its runs, timed or not, include those on the perfect crystal, and any on an element, but not those behind its hull of competing phases."]}}